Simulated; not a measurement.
{"formula": "ThTe2I2", "space_group": "C2/m", "property": "surface energy and band edges", "of": {"face": "(0 0 1)", "termination": "Te, with 2 I at 0.64 Å beneath it as cut"}, "method": {"name": "r²SCAN+rVV10 on a slab, with HSE06 for the band edges that are marked so", "program": "dft", "known_error": "In our tests on ten faces, ionisation energies were on average 0.4 eV off in HSE06 and 0.8 in r²SCAN, and up to 1.1 and 1.7 too low (MgO), and seven faces' affinities 0.3 and 0.4 eV off on average, and up to 0.9 and 1.2; the surface energy is untested."}, "notes": ["Layers, chains or molecules can stay where the learned potential left them, with forces under the limit, so the outer atoms' moves are unsure.", "The cut breaks no bond between nearest neighbours.", "The slab is bare and stoichiometric. A learned potential (PET-OMat) chose its cut and starting positions, from which r²SCAN+rVV10 relaxed it, with its middle held. A reconstruction may have been missed.", "The values leave out spin–orbit coupling."], "caution": "The crystal's structure or ground state is in some doubt; see the notes after the results.", "values": {"surface_energy_J_per_m2": 0.12, "cleavage_energy_meV_per_A2": 14.7, "ionisation_energy_eV": 5.58, "electron_affinity_eV": 4.59, "ionisation_energy_hse06_eV": 5.81, "electron_affinity_hse06_eV": 4.38, "gap_at_face_eV": 0.99, "tensile_surface_stress_averaged_over_directions_N_per_m": 0.0, "outer_atoms_move_out_from_slab_middle_A": {"Te": -0.01}}, "structure": {"cell": {"a": 7.664, "b": 14.415, "c": 7.757, "beta": 110.69}, "sites": [["Th", "4g", 0, 0.1422, 0], ["Te", "4i", 0.1324, 0, 0.3424], ["Te", "4i", 0.3439, 0, 0.1215], ["I", "8j", 0.2294, 0.2081, 0.745]], "relaxed_in": "r²SCAN+rVV10", "starting_structure": "a measured one from the Crystallography Open Database", "slab": {"atoms": 30, "thickness_A": 21.8, "surface_cell": {"a": 7.66, "b": 8.16, "gamma": 118.0}}}, "ground_state": {"method": "r²SCAN+rVV10", "program": "dft", "energy_above_hull_meV_per_atom": 0, "magnetic_order": "none"}, "notes_on_the_results": {"notes": ["The remaining notes are on the crystal's structure and ground state.", "At its size, the gap in r²SCAN+rVV10 is typically 20 to 40% too narrow, by our tests, and can be under half the real one."]}, "run_times": {"this_property": ["The learned potential PET-OMat, first guess at the structure, which DFT may not use (10 atoms): 15 s on 4 vCPUs (AMD EPYC).", "The learned potential PET-OMat, screening and relaxations of candidate slabs, 3 runs (at most 128 atoms): from 81 s (1 face) to 3.8 min (14 faces) on 16 vCPUs (AMD EPYC), summing to 6.9 min.", "r²SCAN+rVV10 relaxation in a fixed cell, 6 runs (cell with vacuum): from 1.8 min (30 atoms, 9 k-points, 2 steps) to 13 min (60 atoms, 4 k-points, 6 steps) on 16 vCPUs, summing to 33 min.", "r²SCAN+rVV10 single point, 5 runs: from 17 s (10 atoms, 36 k-points) to 1.9 min (20 atoms, 9 k-points, cell with vacuum) on 4 vCPUs (AMD EPYC), summing to 4.2 min.", "r²SCAN+rVV10 single point, 7 runs (cell with vacuum): from 28 s (30 atoms, 4 k-points) to 3.6 min (60 atoms, 6 k-points) on 16 vCPUs, summing to 13 min.", "r²SCAN+rVV10 single point with band energies, 3 runs (cell with vacuum): from 91 s (30 atoms, 9 k-points, bands at 13 k-points) to 7.2 min (60 atoms, 6 k-points, bands at 17 k-points) on 16 vCPUs (AMD EPYC), summing to 12 min.", "r²SCAN+rVV10 single point with band energies, 2 runs (10 atoms, bands at 1 k-point): 15 s (3×3×3 k-mesh) and 17 s (36 k-points) on 4 vCPUs (AMD EPYC).", "HSE06 single point with band energies (10 atoms, 36 k-points, bands at 2 k-points): 97 s on 16 vCPUs (AMD EPYC).", "HSE06 single point, 2 runs (4 k-points, cell with vacuum): 4.0 min (20 atoms) and 32 min (30 atoms) on 16 vCPUs.", "HSE06 single point (40 atoms, 2 k-points, cell with vacuum): 34 min on 32 vCPUs (AMD EPYC).", "Together these used 45 vCPU-hours.", "These runs were for 3 cuts of its faces together."]}}